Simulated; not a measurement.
{"material": "amorphous Al₀.₆Be₀.₄O₁.₁₁N₀.₁₂ on 4H-SiC", "family": "amorphous insulators on GaN and silicon carbide", "design": {"channel": "4H-SiC", "host": "Al", "guest": "Be", "share": 0.4, "nitrogen": 0.1}, "what": "one periodic stack of amorphous Al₀.₆Be₀.₄O₁.₁₁N₀.₁₂ and 4H-SiC(0001), with two interfaces", "formula": "Al34Be23C120H24N8O74Si120", "method": "Quenched from the melt with the learned potential PET-MAD, and partly relaxed in r²SCAN with the channel's inner planes held. The barriers use this stack's line-up, HSE06 edges for the channel, and dielectric-dependent PBE0 edges for the vibrating glass. The channel is two mirrored halves, whose backs are capped with hydrogen and face each other across a gap.", "check_against_measurements": {"summary": "Barriers for holes were compared with 18 photoemission values from three groups, mostly of simple oxides on GaN. A change of insulator within one group's values was 0.63 eV off, against 1.03 eV for predicting no change, but among the metal oxides alone it was hardly better than predicting no change. Barriers for electrons failed the same check (1.6 eV off, no better than no change), and oxynitrides, the interface's own dipole and the other properties are unchecked.", "properties": {"barrier for holes": {"bar": "missed, with an error in a change of 0.63 eV, where 0.5 was allowed and predicting no change gives 1.03", "least_change_taken_as_resolved": "0.65 eV"}}, "failed": {"barrier for electrons": "an error in a change of 1.63 eV, against a bar of 0.50 and 1.60 for predicting no change"}}, "known_limit": "Against 12 measured cases on GaN and SiC, ten of this method's conduction edges were within about 0.8 eV, as often high as low. MgO's was about 3 eV too low, and that of an oxide of Al and Ti 1.5 eV too high. So a change in the barrier for electrons between insulators was no better than predicting none.", "caveats": ["By our own rule, a cell is partly crystallised if its cations' strongest Bragg peak is over half a perfect crystal's. Glassy ones have 0.15 to 0.4 of it, and some lie between.", "The hybrid's gaps of these glasses can miss those of real films by about 2 eV either way. Silica's is 9.9 eV against a measured 8.9 (Afanas'ev and Stesmans, 2000), and MgO's barriers on GaN are 2.3 eV for holes and 0.1 for electrons, against a measured 1.2 and 2.8 (Supardan and colleagues, 2019)."], "against_photoemission": "This very pair wasn't compared. In the check's Al₂O₃ on 4H-SiC, the insulator's conduction edge over the channel's valence edge is 0.82 eV below one group's measured value, and the barrier for holes is 0.71 eV above one group's measured value. Nitrogen moves the valence edge, and this design may miss by another amount.", "quench_ps": 14.1, "partly_crystallised": false, "strongest_bragg_peak_of_the_cations": 0.151, "barriers_ev": {"electrons": 1.697, "holes": 2.024}, "r2scan_gap_at_one_k_point_ev": 2.768, "largest_force_left_ev_angstrom": 0.074, "structure_from_learned_potential": {"lattice_angstrom": [[9.228, 5.328, 0.0], [-9.228, 5.328, 0.0], [0.0, 0.0, 44.36]], "sites_fractional": [["Si", 0.0006, 0.504, 0.6174], ["Si", 0.1656, 0.8334, 0.6158], ["Si", 0.997, 0.9993, 0.6174], ["Si", 0.1604, 0.3301, 0.62], ["Si", 0.3314, 0.67, 0.6178], ["Si", 0.3346, 0.1667, 0.6172], ["Si", 0.4978, 0.4996, 0.6193], ["Si", 0.6645, 0.8335, 0.6172], ["Si", 0.5024, 0.0011, 0.6182], ["Si", 0.673, 0.3363, 0.6185], ["Si", 0.8311, 0.667, 0.6175], ["Si", 0.8297, 0.1657, 0.6171], ["C", 0.1662, 0.668, 0.6027], ["C", 0.3347, 0.9999, 0.6036], ["C", 0.1662, 0.1666, 0.6043], ["C", 0.3292, 0.499, 0.6056], ["C", 0.4995, 0.8342, 0.6037], ["C", 0.5021, 0.3341, 0.605], ["C", 0.6642, 0.6663, 0.6037], ["C", 0.8322, 0.0001, 0.6032], ["C", 0.6654, 0.1672, 0.6034], ["C", 0.834, 0.5028, 0.6035], ["C", 0.9988, 0.8341, 0.6033], ["C", 0.9976, 0.3341, 0.6042], ["Si", 0.1665, 0.6667, 0.5605], ["Si", 0.3339, 0.0, 0.5608], ["Si", 0.1665, 0.1669, 0.5613], ["Si", 0.3322, 0.4995, 0.5619], ["Si", 0.5, 0.8335, 0.561], ["Si", 0.5006, 0.3336, 0.5616], ["Si", 0.6659, 0.6663, 0.5611], ["Si", 0.8333, 0.9999, 0.5607], ["Si", 0.6663, 0.1668, 0.5609], ["Si", 0.8332, 0.5003, 0.561], ["Si", 0.9996, 0.8335, 0.5607], ["Si", 0.9998, 0.3336, 0.5613], ["C", 0.1667, 0.5, 0.5469], ["C", 0.3333, 0.8333, 0.5469], ["C", 0.1667, 1.0, 0.5469], ["C", 0.3333, 0.3333, 0.5469], ["C", 0.5, 0.6667, 0.5469], ["C", 0.5, 0.1667, 0.5469], ["C", 0.6667, 0.5, 0.5469], ["C", 0.8333, 0.8333, 0.5469], ["C", 0.6667, 1.0, 0.5469], ["C", 0.8333, 0.3333, 0.5469], ["C", 0.0, 0.6667, 0.5469], ["C", 0.0, 0.1667, 0.5469], ["Si", 0.1667, 0.5, 0.5043], ["Si", 0.3333, 0.8333, 0.5043], ["Si", 0.1667, 1.0, 0.5043], ["Si", 0.3333, 0.3333, 0.5043], ["Si", 0.5, 0.6667, 0.5043], ["Si", 0.5, 0.1667, 0.5043], ["Si", 0.6667, 0.5, 0.5043], ["Si", 0.8333, 0.8333, 0.5043], ["Si", 0.6667, 1.0, 0.5043], ["Si", 0.8333, 0.3333, 0.5043], ["Si", 0.0, 0.6667, 0.5043], ["Si", 0.0, 0.1667, 0.5043], ["C", 0.1667, 0.6667, 0.49], ["C", 0.3333, 0.0, 0.49], ["C", 0.1667, 0.1667, 0.49], ["C", 0.3333, 0.5, 0.49], ["C", 0.5, 0.8333, 0.49], ["C", 0.5, 0.3333, 0.49], ["C", 0.6667, 0.6667, 0.49], ["C", 0.8333, 0.0, 0.49], ["C", 0.6667, 0.1667, 0.49], ["C", 0.8333, 0.5, 0.49], ["C", 0.0, 0.8333, 0.49], ["C", 0.0, 0.3333, 0.49], ["Si", 0.1667, 0.6667, 0.4475], ["Si", 0.3333, 0.0, 0.4475], ["Si", 0.1667, 0.1667, 0.4475], ["Si", 0.3333, 0.5, 0.4475], ["Si", 0.5, 0.8333, 0.4475], ["Si", 0.5, 0.3333, 0.4475], ["Si", 0.6667, 0.6667, 0.4475], ["Si", 0.8333, 0.0, 0.4475], ["Si", 0.6667, 0.1667, 0.4475], ["Si", 0.8333, 0.5, 0.4475], ["Si", 0.0, 0.8333, 0.4475], ["Si", 0.0, 0.3333, 0.4475], ["C", 1.0, 0.5, 0.4334], ["C", 0.1667, 0.8333, 0.4334], ["C", 0.0, 0.0, 0.4334], ["C", 0.1667, 0.3333, 0.4334], ["C", 0.3333, 0.6667, 0.4334], ["C", 0.3333, 0.1667, 0.4334], ["C", 0.5, 0.5, 0.4334], ["C", 0.6667, 0.8333, 0.4334], ["C", 0.5, 1.0, 0.4334], ["C", 0.6667, 0.3333, 0.4334], ["C", 0.8333, 0.6667, 0.4334], ["C", 0.8333, 0.1667, 0.4334], ["Si", 1.0, 0.5, 0.3907], ["Si", 0.1667, 0.8333, 0.3907], ["Si", 0.0, 0.0, 0.3907], ["Si", 0.1667, 0.3333, 0.3907], ["Si", 0.3333, 0.6667, 0.3907], ["Si", 0.3333, 0.1667, 0.3907], ["Si", 0.5, 0.5, 0.3907], ["Si", 0.6667, 0.8333, 0.3907], ["Si", 0.5, 1.0, 0.3907], ["Si", 0.6667, 0.3333, 0.3907], ["Si", 0.8333, 0.6667, 0.3907], ["Si", 0.8333, 0.1667, 0.3907], ["C", 0.1667, 0.6667, 0.3765], ["C", 0.3333, 0.0, 0.3765], ["C", 0.1667, 0.1667, 0.3765], ["C", 0.3333, 0.5, 0.3765], ["C", 0.5, 0.8333, 0.3765], ["C", 0.5, 0.3333, 0.3765], ["C", 0.6667, 0.6667, 0.3765], ["C", 0.8333, 0.0, 0.3765], ["C", 0.6667, 0.1667, 0.3765], ["C", 0.8333, 0.5, 0.3765], ["C", 0.0, 0.8333, 0.3765], ["C", 0.0, 0.3333, 0.3765], ["H", 0.1667, 0.6667, 0.3524], ["H", 0.3333, 0.0, 0.3524], ["H", 0.1667, 0.1667, 0.3524], ["H", 0.3333, 0.5, 0.3524], ["H", 0.5, 0.8333, 0.3524], ["H", 0.5, 0.3333, 0.3524], ["H", 0.6667, 0.6667, 0.3524], ["H", 0.8333, 0.0, 0.3524], ["H", 0.6667, 0.1667, 0.3524], ["H", 0.8333, 0.5, 0.3524], ["H", 0.0, 0.8333, 0.3524], ["H", 0.0, 0.3333, 0.3524], ["Si", 0.0008, 0.5049, 0.0003], ["Si", 0.1719, 0.841, 0.9998], ["Si", 0.0013, 0.9973, 0.9985], ["Si", 0.1597, 0.3317, 0.9991], ["Si", 0.3364, 0.6736, 0.9987], ["Si", 0.3314, 0.1734, 0.0004], ["Si", 0.4979, 0.5069, 0.001], ["Si", 0.6687, 0.8402, 0.0008], ["Si", 0.5023, 0.0073, 0.9997], ["Si", 0.6694, 0.3372, 0.0008], ["Si", 0.8353, 0.6688, 0.0003], ["Si", 0.8343, 0.1716, 0.9992], ["C", 0.1694, 0.6718, 0.0129], ["C", 0.3362, 0.0075, 0.0139], ["C", 0.164, 0.1668, 0.0144], ["C", 0.3295, 0.5027, 0.0139], ["C", 0.5011, 0.8394, 0.0142], ["C", 0.5009, 0.3388, 0.0132], ["C", 0.6683, 0.671, 0.0138], ["C", 0.8367, 0.0049, 0.013], ["C", 0.6679, 0.1699, 0.0141], ["C", 0.8337, 0.5032, 0.0148], ["C", 0.0017, 0.8331, 0.0142], ["C", 0.998, 0.3368, 0.0139], ["Si", 0.1674, 0.6675, 0.0563], ["Si", 0.3336, 0.0013, 0.0567], ["Si", 0.1659, 0.1663, 0.0566], ["Si", 0.3322, 0.5004, 0.0565], ["Si", 0.5, 0.8344, 0.0567], ["Si", 0.4998, 0.3341, 0.0567], ["Si", 0.667, 0.6674, 0.0568], ["Si", 0.8343, 0.0013, 0.0563], ["Si", 0.667, 0.1669, 0.0568], ["Si", 0.8335, 0.5006, 0.0571], ["Si", 0.0005, 0.8333, 0.0567], ["Si", 0.9997, 0.3337, 0.0566], ["C", 0.1667, 0.5, 0.0708], ["C", 0.3333, 0.8333, 0.0708], ["C", 0.1667, 1.0, 0.0708], ["C", 0.3333, 0.3333, 0.0708], ["C", 0.5, 0.6667, 0.0708], ["C", 0.5, 0.1667, 0.0708], ["C", 0.6667, 0.5, 0.0708], ["C", 0.8333, 0.8333, 0.0708], ["C", 0.6667, 1.0, 0.0708], ["C", 0.8333, 0.3333, 0.0708], ["C", 0.0, 0.6667, 0.0708], ["C", 0.0, 0.1667, 0.0708], ["Si", 0.1667, 0.5, 0.1135], ["Si", 0.3333, 0.8333, 0.1135], ["Si", 0.1667, 1.0, 0.1135], ["Si", 0.3333, 0.3333, 0.1135], ["Si", 0.5, 0.6667, 0.1135], ["Si", 0.5, 0.1667, 0.1135], ["Si", 0.6667, 0.5, 0.1135], ["Si", 0.8333, 0.8333, 0.1135], ["Si", 0.6667, 1.0, 0.1135], ["Si", 0.8333, 0.3333, 0.1135], ["Si", 0.0, 0.6667, 0.1135], ["Si", 0.0, 0.1667, 0.1135], ["C", 0.1667, 0.6667, 0.1277], ["C", 0.3333, 0.0, 0.1277], ["C", 0.1667, 0.1667, 0.1277], ["C", 0.3333, 0.5, 0.1277], ["C", 0.5, 0.8333, 0.1277], ["C", 0.5, 0.3333, 0.1277], ["C", 0.6667, 0.6667, 0.1277], ["C", 0.8333, 0.0, 0.1277], ["C", 0.6667, 0.1667, 0.1277], ["C", 0.8333, 0.5, 0.1277], ["C", 0.0, 0.8333, 0.1277], ["C", 0.0, 0.3333, 0.1277], ["Si", 0.1667, 0.6667, 0.1703], ["Si", 0.3333, 0.0, 0.1703], ["Si", 0.1667, 0.1667, 0.1703], ["Si", 0.3333, 0.5, 0.1703], ["Si", 0.5, 0.8333, 0.1703], ["Si", 0.5, 0.3333, 0.1703], ["Si", 0.6667, 0.6667, 0.1703], ["Si", 0.8333, 0.0, 0.1703], ["Si", 0.6667, 0.1667, 0.1703], ["Si", 0.8333, 0.5, 0.1703], ["Si", 0.0, 0.8333, 0.1703], ["Si", 0.0, 0.3333, 0.1703], ["C", 1.0, 0.5, 0.1843], ["C", 0.1667, 0.8333, 0.1843], ["C", 0.0, 0.0, 0.1843], ["C", 0.1667, 0.3333, 0.1843], ["C", 0.3333, 0.6667, 0.1843], ["C", 0.3333, 0.1667, 0.1843], ["C", 0.5, 0.5, 0.1843], ["C", 0.6667, 0.8333, 0.1843], ["C", 0.5, 1.0, 0.1843], ["C", 0.6667, 0.3333, 0.1843], ["C", 0.8333, 0.6667, 0.1843], ["C", 0.8333, 0.1667, 0.1843], ["Si", 1.0, 0.5, 0.227], ["Si", 0.1667, 0.8333, 0.227], ["Si", 0.0, 0.0, 0.227], ["Si", 0.1667, 0.3333, 0.227], ["Si", 0.3333, 0.6667, 0.227], ["Si", 0.3333, 0.1667, 0.227], ["Si", 0.5, 0.5, 0.227], ["Si", 0.6667, 0.8333, 0.227], ["Si", 0.5, 1.0, 0.227], ["Si", 0.6667, 0.3333, 0.227], ["Si", 0.8333, 0.6667, 0.227], ["Si", 0.8333, 0.1667, 0.227], ["C", 0.1667, 0.6667, 0.2413], ["C", 0.3333, 0.0, 0.2413], ["C", 0.1667, 0.1667, 0.2413], ["C", 0.3333, 0.5, 0.2413], ["C", 0.5, 0.8333, 0.2413], ["C", 0.5, 0.3333, 0.2413], ["C", 0.6667, 0.6667, 0.2413], ["C", 0.8333, 0.0, 0.2413], ["C", 0.6667, 0.1667, 0.2413], ["C", 0.8333, 0.5, 0.2413], ["C", 0.0, 0.8333, 0.2413], ["C", 0.0, 0.3333, 0.2413], ["H", 0.1667, 0.6667, 0.2654], ["H", 0.3333, 0.0, 0.2654], ["H", 0.1667, 0.1667, 0.2654], ["H", 0.3333, 0.5, 0.2654], ["H", 0.5, 0.8333, 0.2654], ["H", 0.5, 0.3333, 0.2654], ["H", 0.6667, 0.6667, 0.2654], ["H", 0.8333, 0.0, 0.2654], ["H", 0.6667, 0.1667, 0.2654], ["H", 0.8333, 0.5, 0.2654], ["H", 0.0, 0.8333, 0.2654], ["H", 0.0, 0.3333, 0.2654], ["Be", 0.927, 0.8089, 0.9448], ["Al", 0.9772, 0.1441, 0.7873], ["O", 0.6087, 0.9204, 0.8097], ["Be", 0.6043, 0.0525, 0.7391], ["N", 0.9041, 0.1946, 0.8196], ["O", 0.6685, 0.8365, 0.6547], ["Al", 0.7057, 0.1002, 0.8217], ["Al", 0.9017, 0.2744, 0.7318], ["N", 0.1154, 0.1128, 0.8053], ["O", 0.6538, 0.8271, 0.9641], ["O", 0.9922, 0.4663, 0.7451], ["O", 0.1707, 0.3115, 0.8609], ["O", 0.6333, 0.6729, 0.7558], ["Be", 0.5317, 0.3925, 0.7938], ["Al", 0.0069, 0.3932, 0.8193], ["Be", 0.6708, 0.1847, 0.9484], ["Al", 0.1702, 0.6928, 0.6768], ["Be", 0.4112, 0.9428, 0.8371], ["O", 0.3607, 0.6965, 0.9616], ["O", 0.9635, 0.8257, 0.909], ["O", 0.3197, 0.5728, 0.8847], ["Al", 0.3451, 0.891, 0.9375], ["Al", 0.9152, 0.9752, 0.7357], ["O", 0.453, 0.4426, 0.7169], ["O", 0.6887, 0.3396, 0.9637], ["O", 0.3255, 0.1027, 0.7628], ["N", 0.843, 0.9613, 0.7741], ["O", 0.1161, 0.1311, 0.9103], ["O", 0.8269, 0.1779, 0.9615], ["Be", 0.1749, 0.8799, 0.8224], ["O", 0.535, 0.2172, 0.7014], ["N", 0.1556, 0.6903, 0.9051], ["Be", 0.2628, 0.1665, 0.7853], ["O", 0.3228, 0.7948, 0.7025], ["Al", 0.6715, 0.8003, 0.7894], ["O", 0.3921, 0.7969, 0.8483], ["Al", 0.6693, 0.1707, 0.6804], ["O", 0.0197, 0.6373, 0.7017], ["O", 0.1682, 0.8846, 0.859], ["O", 0.3239, 0.1896, 0.9623], ["Al", 0.4941, 0.8424, 0.6829], ["O", 0.1598, 0.7621, 0.7546], ["Al", 0.1542, 0.9885, 0.6699], ["O", 0.0122, 0.5306, 0.6541], ["Be", 0.2152, 0.0249, 0.7373], ["O", 0.0455, 0.8298, 0.8029], ["O", 0.7299, 0.5155, 0.7084], ["Be", 0.4928, 0.783, 0.8258], ["Al", 0.3213, 0.7815, 0.7423], ["O", 0.6383, 0.4479, 0.8204], ["Be", 0.3815, 0.0079, 0.7776], ["O", 0.1311, 0.3035, 0.6564], ["O", 0.5196, 0.0063, 0.6555], ["O", 0.5668, 0.7097, 0.9186], ["Al", 0.3107, 0.0432, 0.8764], ["O", 0.3673, 0.3807, 0.9092], ["Be", 0.8778, 0.093, 0.8497], ["Al", 0.5977, 0.0512, 0.8877], ["Al", 0.3261, 0.3552, 0.9475], ["Al", 0.1388, 0.4657, 0.7616], ["O", 0.7376, 0.1987, 0.7544], ["O", 0.0588, 0.9476, 0.7455], ["Al", 0.1371, 0.4364, 0.8784], ["O", 0.4942, 0.4934, 0.6553], ["O", 0.7717, 0.765, 0.8176], ["Be", 0.3401, 0.5878, 0.7911], ["Al", 0.9523, 0.9204, 0.8129], ["O", 0.6263, 0.2033, 0.8105], ["Al", 0.3279, 0.7397, 0.8854], ["Al", 0.7367, 0.3314, 0.7809], ["Be", 0.0144, 0.6273, 0.7382], ["O", 0.4841, 0.662, 0.8063], ["N", 0.9883, 0.9915, 0.6581], ["O", 0.8821, 0.4423, 0.8064], ["Al", 0.859, 0.4876, 0.6837], ["O", 0.0336, 0.4794, 0.8545], ["Be", 0.6463, 0.3197, 0.8351], ["O", 0.8276, 0.0034, 0.9166], ["Al", 0.177, 0.0378, 0.9407], ["Al", 0.951, 0.9763, 0.8947], ["Al", 0.4781, 0.5618, 0.8937], ["Be", 0.0422, 0.8049, 0.7672], ["Al", 0.9835, 0.1942, 0.9371], ["O", 0.198, 0.8668, 0.9627], ["N", 0.1489, 0.3159, 0.9611], ["O", 0.8231, 0.1532, 0.6543], ["O", 0.5093, 0.0263, 0.962], ["Be", 0.5022, 0.6825, 0.9513], ["O", 0.8323, 0.3155, 0.6989], ["Be", 0.8195, 0.4959, 0.9502], ["O", 0.744, 0.3549, 0.8626], ["O", 0.7243, 0.0619, 0.8613], ["N", 0.3251, 0.6109, 0.7541], ["Be", 0.7512, 0.3486, 0.8969], ["O", 0.6077, 0.3745, 0.7636], ["O", 0.5016, 0.6842, 0.6988], ["Al", 0.9756, 0.1575, 0.6729], ["O", 0.8516, 0.4847, 0.9161], ["O", 0.62, 0.0101, 0.7057], ["Be", 0.6933, 0.8615, 0.9298], ["O", 0.2472, 0.046, 0.7035], ["O", 0.9853, 0.512, 0.9635], ["O", 0.5997, 0.59, 0.8672], ["O", 0.4616, 0.8902, 0.9074], ["O", 0.1627, 0.8382, 0.654], ["O", 0.1776, 0.4805, 0.8012], ["O", 0.0287, 0.3572, 0.9114], ["O", 0.936, 0.1275, 0.7117], ["Be", 0.4772, 0.5355, 0.6859], ["O", 0.0431, 0.2742, 0.7581], ["Be", 0.3887, 0.1488, 0.6869], ["Al", 0.0313, 0.5197, 0.9249], ["O", 0.8947, 0.6365, 0.8565], ["O", 0.6694, 0.1961, 0.9132], ["Al", 0.4705, 0.6029, 0.735], ["O", 0.9033, 0.664, 0.7552], ["N", 0.0021, 0.9708, 0.9606], ["O", 0.8296, 0.6755, 0.6546], ["O", 0.4788, 0.5147, 0.9636], ["O", 0.3086, 0.1929, 0.8634], ["O", 0.3306, 0.9514, 0.8101], ["Al", 0.0339, 0.7395, 0.8833], ["Al", 0.5705, 0.3688, 0.7238], ["Al", 0.7733, 0.6643, 0.7335], ["O", 0.326, 0.696, 0.6542], ["O", 0.4616, 0.9519, 0.7563], ["Be", 0.8875, 0.4887, 0.848], ["O", 0.4729, 0.0615, 0.8623], ["O", 0.7043, 0.3386, 0.6549], ["O", 0.9375, 0.9892, 0.8558], ["Al", 0.2404, 0.2464, 0.8321], ["O", 0.3202, 0.143, 0.6543], ["O", 0.3695, 0.3177, 0.801], ["Be", 0.2441, 0.2571, 0.8875], ["Al", 0.8137, 0.8192, 0.6711], ["Al", 0.7255, 0.6144, 0.8412], ["O", 0.8218, 0.8211, 0.7103], ["O", 0.2941, 0.0112, 0.9156], ["O", 0.8404, 0.6577, 0.9623]]}, "structure_after_r2scan": {"lattice_angstrom": [[9.228, 5.328, 0.0], [-9.228, 5.328, 0.0], [0.0, 0.0, 44.36]], "sites_fractional": [["Si", 0.0001, 0.5015, 0.6173], ["Si", 0.165, 0.8306, 0.6159], ["Si", 0.9966, 0.997, 0.6175], ["Si", 0.1597, 0.3279, 0.62], ["Si", 0.3312, 0.6678, 0.6177], ["Si", 0.334, 0.1644, 0.6174], ["Si", 0.4972, 0.497, 0.6192], ["Si", 0.6634, 0.831, 0.6172], ["Si", 0.5017, 0.999, 0.6182], ["Si", 0.673, 0.3339, 0.6187], ["Si", 0.8302, 0.6648, 0.6175], ["Si", 0.829, 0.1632, 0.617], ["C", 0.1658, 0.6658, 0.6027], ["C", 0.3338, 0.9978, 0.6037], ["C", 0.166, 0.1649, 0.6043], ["C", 0.3287, 0.4969, 0.6055], ["C", 0.4991, 0.8323, 0.6036], ["C", 0.5018, 0.3317, 0.6051], ["C", 0.6633, 0.6643, 0.6036], ["C", 0.8316, 0.9978, 0.6032], ["C", 0.665, 0.1652, 0.6034], ["C", 0.8334, 0.5009, 0.6035], ["C", 0.9985, 0.832, 0.6033], ["C", 0.997, 0.3319, 0.6041], ["Si", 0.1664, 0.6664, 0.5606], ["Si", 0.3338, 0.9996, 0.561], ["Si", 0.1665, 0.1666, 0.5614], ["Si", 0.332, 0.4991, 0.562], ["Si", 0.5, 0.8332, 0.561], ["Si", 0.5006, 0.333, 0.5617], ["Si", 0.6657, 0.666, 0.5612], ["Si", 0.8332, 0.9995, 0.5609], ["Si", 0.6662, 0.1665, 0.561], ["Si", 0.8331, 0.5001, 0.5611], ["Si", 0.9996, 0.8332, 0.5608], ["Si", 0.9996, 0.3333, 0.5614], ["C", 0.1667, 0.5, 0.5469], ["C", 0.3333, 0.8333, 0.5469], ["C", 0.1667, 1.0, 0.5469], ["C", 0.3333, 0.3333, 0.5469], ["C", 0.5, 0.6667, 0.5469], ["C", 0.5, 0.1667, 0.5469], ["C", 0.6667, 0.5, 0.5469], ["C", 0.8333, 0.8333, 0.5469], ["C", 0.6667, 1.0, 0.5469], ["C", 0.8333, 0.3333, 0.5469], ["C", 0.0, 0.6667, 0.5469], ["C", 0.0, 0.1667, 0.5469], ["Si", 0.1667, 0.5, 0.5043], ["Si", 0.3333, 0.8333, 0.5043], ["Si", 0.1667, 1.0, 0.5043], ["Si", 0.3333, 0.3333, 0.5043], ["Si", 0.5, 0.6667, 0.5043], ["Si", 0.5, 0.1667, 0.5043], ["Si", 0.6667, 0.5, 0.5043], ["Si", 0.8333, 0.8333, 0.5043], ["Si", 0.6667, 1.0, 0.5043], ["Si", 0.8333, 0.3333, 0.5043], ["Si", 0.0, 0.6667, 0.5043], ["Si", 0.0, 0.1667, 0.5043], ["C", 0.1667, 0.6667, 0.49], ["C", 0.3333, 0.0, 0.49], ["C", 0.1667, 0.1667, 0.49], ["C", 0.3333, 0.5, 0.49], ["C", 0.5, 0.8333, 0.49], ["C", 0.5, 0.3333, 0.49], ["C", 0.6667, 0.6667, 0.49], ["C", 0.8333, 0.0, 0.49], ["C", 0.6667, 0.1667, 0.49], ["C", 0.8333, 0.5, 0.49], ["C", 0.0, 0.8333, 0.49], ["C", 0.0, 0.3333, 0.49], ["Si", 0.1667, 0.6667, 0.4475], ["Si", 0.3333, 0.0, 0.4475], ["Si", 0.1667, 0.1667, 0.4475], ["Si", 0.3333, 0.5, 0.4475], ["Si", 0.5, 0.8333, 0.4475], ["Si", 0.5, 0.3333, 0.4475], ["Si", 0.6667, 0.6667, 0.4475], ["Si", 0.8333, 0.0, 0.4475], ["Si", 0.6667, 0.1667, 0.4475], ["Si", 0.8333, 0.5, 0.4475], ["Si", 0.0, 0.8333, 0.4475], ["Si", 0.0, 0.3333, 0.4475], ["C", 1.0, 0.5, 0.4334], ["C", 0.1667, 0.8333, 0.4334], ["C", 0.0, 0.0, 0.4334], ["C", 0.1667, 0.3333, 0.4334], ["C", 0.3333, 0.6667, 0.4334], ["C", 0.3333, 0.1667, 0.4334], ["C", 0.5, 0.5, 0.4334], ["C", 0.6667, 0.8333, 0.4334], ["C", 0.5, 1.0, 0.4334], ["C", 0.6667, 0.3333, 0.4334], ["C", 0.8333, 0.6667, 0.4334], ["C", 0.8333, 0.1667, 0.4334], ["Si", 1.0, 0.5, 0.3907], ["Si", 0.1667, 0.8333, 0.3907], ["Si", 0.0, 0.0, 0.3907], ["Si", 0.1667, 0.3333, 0.3907], ["Si", 0.3333, 0.6667, 0.3907], ["Si", 0.3333, 0.1667, 0.3907], ["Si", 0.5, 0.5, 0.3907], ["Si", 0.6667, 0.8333, 0.3907], ["Si", 0.5, 1.0, 0.3907], ["Si", 0.6667, 0.3333, 0.3907], ["Si", 0.8333, 0.6667, 0.3907], ["Si", 0.8333, 0.1667, 0.3907], ["C", 0.1667, 0.6667, 0.3765], ["C", 0.3333, 0.0, 0.3765], ["C", 0.1667, 0.1667, 0.3765], ["C", 0.3333, 0.5, 0.3765], ["C", 0.5, 0.8333, 0.3765], ["C", 0.5, 0.3333, 0.3765], ["C", 0.6667, 0.6667, 0.3765], ["C", 0.8333, 0.0, 0.3765], ["C", 0.6667, 0.1667, 0.3765], ["C", 0.8333, 0.5, 0.3765], ["C", 0.0, 0.8333, 0.3765], ["C", 0.0, 0.3333, 0.3765], ["H", 0.1667, 0.6667, 0.3524], ["H", 0.3333, 0.0, 0.3524], ["H", 0.1667, 0.1667, 0.3524], ["H", 0.3333, 0.5, 0.3524], ["H", 0.5, 0.8333, 0.3524], ["H", 0.5, 0.3333, 0.3524], ["H", 0.6667, 0.6667, 0.3524], ["H", 0.8333, 0.0, 0.3524], ["H", 0.6667, 0.1667, 0.3524], ["H", 0.8333, 0.5, 0.3524], ["H", 0.0, 0.8333, 0.3524], ["H", 0.0, 0.3333, 0.3524], ["Si", 0.0008, 0.5023, 0.0002], ["Si", 0.1721, 0.8381, 0.9998], ["Si", 0.0023, 0.9944, 0.9983], ["Si", 0.1602, 0.3293, 0.9988], ["Si", 0.3371, 0.6723, 0.9988], ["Si", 0.3318, 0.1706, 0.0006], ["Si", 0.4978, 0.5045, 0.001], ["Si", 0.6688, 0.8378, 0.0007], ["Si", 0.503, 0.0053, 0.0001], ["Si", 0.6694, 0.3346, 0.0009], ["Si", 0.8352, 0.6658, 0.0003], ["Si", 0.8345, 0.1691, 0.9994], ["C", 0.1695, 0.6694, 0.0129], ["C", 0.3363, 0.0053, 0.0141], ["C", 0.1647, 0.165, 0.0145], ["C", 0.3299, 0.5012, 0.0138], ["C", 0.5018, 0.8376, 0.0143], ["C", 0.5014, 0.3368, 0.0132], ["C", 0.6684, 0.6688, 0.0137], ["C", 0.8372, 0.0027, 0.013], ["C", 0.6684, 0.1681, 0.0144], ["C", 0.8339, 0.5008, 0.0148], ["C", 0.0018, 0.8304, 0.0143], ["C", 0.9986, 0.335, 0.0139], ["Si", 0.1673, 0.667, 0.0563], ["Si", 0.3336, 0.001, 0.0567], ["Si", 0.1658, 0.1659, 0.0566], ["Si", 0.3319, 0.5001, 0.0564], ["Si", 0.5001, 0.8341, 0.0567], ["Si", 0.4999, 0.3339, 0.0566], ["Si", 0.667, 0.6669, 0.0567], ["Si", 0.8345, 0.0009, 0.0562], ["Si", 0.6671, 0.1666, 0.0569], ["Si", 0.8335, 0.5002, 0.057], ["Si", 0.0005, 0.8327, 0.0566], ["Si", 0.9998, 0.3334, 0.0565], ["C", 0.1667, 0.5, 0.0708], ["C", 0.3333, 0.8333, 0.0708], ["C", 0.1667, 1.0, 0.0708], ["C", 0.3333, 0.3333, 0.0708], ["C", 0.5, 0.6667, 0.0708], ["C", 0.5, 0.1667, 0.0708], ["C", 0.6667, 0.5, 0.0708], ["C", 0.8333, 0.8333, 0.0708], ["C", 0.6667, 1.0, 0.0708], ["C", 0.8333, 0.3333, 0.0708], ["C", 0.0, 0.6667, 0.0708], ["C", 0.0, 0.1667, 0.0708], ["Si", 0.1667, 0.5, 0.1135], ["Si", 0.3333, 0.8333, 0.1135], ["Si", 0.1667, 1.0, 0.1135], ["Si", 0.3333, 0.3333, 0.1135], ["Si", 0.5, 0.6667, 0.1135], ["Si", 0.5, 0.1667, 0.1135], ["Si", 0.6667, 0.5, 0.1135], ["Si", 0.8333, 0.8333, 0.1135], ["Si", 0.6667, 1.0, 0.1135], ["Si", 0.8333, 0.3333, 0.1135], ["Si", 0.0, 0.6667, 0.1135], ["Si", 0.0, 0.1667, 0.1135], ["C", 0.1667, 0.6667, 0.1277], ["C", 0.3333, 0.0, 0.1277], ["C", 0.1667, 0.1667, 0.1277], ["C", 0.3333, 0.5, 0.1277], ["C", 0.5, 0.8333, 0.1277], ["C", 0.5, 0.3333, 0.1277], ["C", 0.6667, 0.6667, 0.1277], ["C", 0.8333, 0.0, 0.1277], ["C", 0.6667, 0.1667, 0.1277], ["C", 0.8333, 0.5, 0.1277], ["C", 0.0, 0.8333, 0.1277], ["C", 0.0, 0.3333, 0.1277], ["Si", 0.1667, 0.6667, 0.1703], ["Si", 0.3333, 0.0, 0.1703], ["Si", 0.1667, 0.1667, 0.1703], ["Si", 0.3333, 0.5, 0.1703], ["Si", 0.5, 0.8333, 0.1703], ["Si", 0.5, 0.3333, 0.1703], ["Si", 0.6667, 0.6667, 0.1703], ["Si", 0.8333, 0.0, 0.1703], ["Si", 0.6667, 0.1667, 0.1703], ["Si", 0.8333, 0.5, 0.1703], ["Si", 0.0, 0.8333, 0.1703], ["Si", 0.0, 0.3333, 0.1703], ["C", 1.0, 0.5, 0.1843], ["C", 0.1667, 0.8333, 0.1843], ["C", 0.0, 0.0, 0.1843], ["C", 0.1667, 0.3333, 0.1843], ["C", 0.3333, 0.6667, 0.1843], ["C", 0.3333, 0.1667, 0.1843], ["C", 0.5, 0.5, 0.1843], ["C", 0.6667, 0.8333, 0.1843], ["C", 0.5, 1.0, 0.1843], ["C", 0.6667, 0.3333, 0.1843], ["C", 0.8333, 0.6667, 0.1843], ["C", 0.8333, 0.1667, 0.1843], ["Si", 1.0, 0.5, 0.227], ["Si", 0.1667, 0.8333, 0.227], ["Si", 0.0, 0.0, 0.227], ["Si", 0.1667, 0.3333, 0.227], ["Si", 0.3333, 0.6667, 0.227], ["Si", 0.3333, 0.1667, 0.227], ["Si", 0.5, 0.5, 0.227], ["Si", 0.6667, 0.8333, 0.227], ["Si", 0.5, 1.0, 0.227], ["Si", 0.6667, 0.3333, 0.227], ["Si", 0.8333, 0.6667, 0.227], ["Si", 0.8333, 0.1667, 0.227], ["C", 0.1667, 0.6667, 0.2413], ["C", 0.3333, 0.0, 0.2413], ["C", 0.1667, 0.1667, 0.2413], ["C", 0.3333, 0.5, 0.2413], ["C", 0.5, 0.8333, 0.2413], ["C", 0.5, 0.3333, 0.2413], ["C", 0.6667, 0.6667, 0.2413], ["C", 0.8333, 0.0, 0.2413], ["C", 0.6667, 0.1667, 0.2413], ["C", 0.8333, 0.5, 0.2413], ["C", 0.0, 0.8333, 0.2413], ["C", 0.0, 0.3333, 0.2413], ["H", 0.1667, 0.6667, 0.2654], ["H", 0.3333, 0.0, 0.2654], ["H", 0.1667, 0.1667, 0.2654], ["H", 0.3333, 0.5, 0.2654], ["H", 0.5, 0.8333, 0.2654], ["H", 0.5, 0.3333, 0.2654], ["H", 0.6667, 0.6667, 0.2654], ["H", 0.8333, 0.0, 0.2654], ["H", 0.6667, 0.1667, 0.2654], ["H", 0.8333, 0.5, 0.2654], ["H", 0.0, 0.8333, 0.2654], ["H", 0.0, 0.3333, 0.2654], ["Be", 0.9309, 0.8031, 0.9449], ["Al", 0.9784, 0.1316, 0.7878], ["O", 0.6095, 0.9063, 0.8106], ["Be", 0.6042, 0.0406, 0.7388], ["N", 0.9037, 0.1807, 0.8199], ["O", 0.6656, 0.8322, 0.6548], ["Al", 0.7053, 0.0868, 0.8221], ["Al", 0.9015, 0.2631, 0.7319], ["N", 0.1158, 0.0992, 0.8057], ["O", 0.6537, 0.8236, 0.9641], ["O", 0.9952, 0.4555, 0.7445], ["O", 0.1741, 0.3015, 0.8614], ["O", 0.6344, 0.662, 0.7557], ["Be", 0.5313, 0.3801, 0.7938], ["Al", 0.006, 0.3793, 0.8192], ["Be", 0.6705, 0.179, 0.9486], ["Al", 0.1697, 0.6873, 0.6767], ["Be", 0.4101, 0.926, 0.8372], ["O", 0.3628, 0.6981, 0.9616], ["O", 0.9677, 0.8182, 0.9094], ["O", 0.3195, 0.5611, 0.8862], ["Al", 0.3521, 0.8864, 0.9387], ["Al", 0.9157, 0.9651, 0.736], ["O", 0.4536, 0.4324, 0.7168], ["O", 0.6884, 0.3346, 0.9638], ["O", 0.3243, 0.0877, 0.7631], ["N", 0.8443, 0.9483, 0.7746], ["O", 0.1218, 0.1228, 0.9104], ["O", 0.8267, 0.1728, 0.9617], ["Be", 0.1746, 0.8669, 0.8225], ["O", 0.5352, 0.2078, 0.7013], ["N", 0.1512, 0.675, 0.9043], ["Be", 0.2624, 0.1528, 0.7855], ["O", 0.3221, 0.7852, 0.7026], ["Al", 0.6719, 0.7875, 0.7896], ["O", 0.3914, 0.7809, 0.8489], ["Al", 0.6688, 0.1613, 0.6802], ["O", 0.0192, 0.6279, 0.7017], ["O", 0.1681, 0.8737, 0.859], ["O", 0.3251, 0.1847, 0.9625], ["Al", 0.4928, 0.8328, 0.6826], ["O", 0.1605, 0.7511, 0.7546], ["Al", 0.1524, 0.9834, 0.6702], ["O", 0.0122, 0.5257, 0.654], ["Be", 0.2151, 0.0112, 0.7373], ["O", 0.0451, 0.8162, 0.8028], ["O", 0.73, 0.5047, 0.7083], ["Be", 0.4939, 0.7678, 0.8265], ["Al", 0.3211, 0.7692, 0.7423], ["O", 0.6377, 0.4348, 0.8205], ["Be", 0.3825, 0.9942, 0.7779], ["O", 0.1285, 0.2997, 0.6563], ["O", 0.5188, 0.0032, 0.6554], ["O", 0.5706, 0.7026, 0.9186], ["Al", 0.3116, 0.0314, 0.8765], ["O", 0.3724, 0.3714, 0.9094], ["Be", 0.878, 0.0805, 0.8502], ["Al", 0.5974, 0.0399, 0.8879], ["Al", 0.3263, 0.3482, 0.9472], ["Al", 0.1393, 0.4529, 0.7616], ["O", 0.7366, 0.1865, 0.7542], ["O", 0.0583, 0.9352, 0.7451], ["Al", 0.1371, 0.4251, 0.8786], ["O", 0.4931, 0.4882, 0.6551], ["O", 0.7721, 0.7522, 0.8177], ["Be", 0.3402, 0.5746, 0.7914], ["Al", 0.9521, 0.9071, 0.8127], ["O", 0.6256, 0.1896, 0.8107], ["Al", 0.3262, 0.7275, 0.8861], ["Al", 0.7349, 0.3173, 0.781], ["Be", 0.0153, 0.6159, 0.7381], ["O", 0.4848, 0.648, 0.8064], ["N", 0.9869, 0.9876, 0.658], ["O", 0.8814, 0.4276, 0.806], ["Al", 0.8596, 0.4764, 0.6839], ["O", 0.0321, 0.4644, 0.8544], ["Be", 0.6456, 0.3066, 0.8352], ["O", 0.8327, 0.9974, 0.9171], ["Al", 0.1811, 0.0302, 0.9407], ["Al", 0.9564, 0.9697, 0.895], ["Al", 0.4803, 0.5529, 0.8939], ["Be", 0.0422, 0.7921, 0.7672], ["Al", 0.9825, 0.1866, 0.9373], ["O", 0.2004, 0.8625, 0.9628], ["N", 0.1497, 0.3116, 0.9608], ["O", 0.8215, 0.1471, 0.6542], ["O", 0.5111, 0.023, 0.9625], ["Be", 0.5028, 0.679, 0.951], ["O", 0.8327, 0.3047, 0.699], ["Be", 0.8184, 0.4892, 0.9502], ["O", 0.7429, 0.3418, 0.8627], ["O", 0.7249, 0.0503, 0.8619], ["N", 0.3252, 0.5993, 0.7544], ["Be", 0.7486, 0.3365, 0.897], ["O", 0.607, 0.3615, 0.7637], ["O", 0.501, 0.6747, 0.699], ["Al", 0.9745, 0.1532, 0.673], ["O", 0.8475, 0.4733, 0.9163], ["O", 0.6192, 0.0, 0.7053], ["Be", 0.6959, 0.8559, 0.9299], ["O", 0.2482, 0.0368, 0.7035], ["O", 0.9845, 0.5068, 0.9634], ["O", 0.6004, 0.5791, 0.8673], ["O", 0.4612, 0.8791, 0.908], ["O", 0.1611, 0.833, 0.6541], ["O", 0.1775, 0.4667, 0.8013], ["O", 0.0251, 0.3453, 0.9113], ["O", 0.9355, 0.1175, 0.7117], ["Be", 0.4772, 0.5264, 0.6861], ["O", 0.0416, 0.2612, 0.7584], ["Be", 0.389, 0.1392, 0.6867], ["Al", 0.0274, 0.5084, 0.9247], ["O", 0.8941, 0.6234, 0.8567], ["O", 0.6667, 0.185, 0.9134], ["Al", 0.471, 0.5924, 0.7351], ["O", 0.903, 0.6512, 0.7551], ["N", 0.0056, 0.9663, 0.9606], ["O", 0.8276, 0.6739, 0.6543], ["O", 0.4767, 0.5103, 0.9637], ["O", 0.312, 0.1823, 0.8635], ["O", 0.3302, 0.9354, 0.8101], ["Al", 0.0335, 0.7289, 0.8831], ["Al", 0.5707, 0.3583, 0.7239], ["Al", 0.7749, 0.6544, 0.7333], ["O", 0.3268, 0.6931, 0.6541], ["O", 0.4625, 0.9387, 0.7563], ["Be", 0.8877, 0.4756, 0.8484], ["O", 0.4718, 0.0458, 0.8622], ["O", 0.7064, 0.3337, 0.655], ["O", 0.9375, 0.9772, 0.8562], ["Al", 0.2413, 0.2343, 0.8323], ["O", 0.3183, 0.1382, 0.6545], ["O", 0.3691, 0.3046, 0.801], ["Be", 0.2488, 0.2476, 0.8876], ["Al", 0.8114, 0.815, 0.6713], ["Al", 0.7253, 0.6018, 0.8412], ["O", 0.8216, 0.8118, 0.7104], ["O", 0.2984, 0.0028, 0.9158], ["O", 0.8404, 0.6526, 0.9624]]}, "definitions": "The barrier for holes is the channel's valence edge less the insulator's, and that for electrons is the insulator's conduction edge less the channel's. By our own rule, the glass's valence edge passes over one filled level for every 20 anions, which in oxides usually puts it 0.2 to 0.7 eV under the highest, and with nitrogen can put it further. Its conduction edge passes over up to as many empty levels that are spread over fewer than ten atoms.", "run_times": ["r²SCAN and HSE06 on the channel's crystal (8 atoms): 8 s on 16 vCPUs (Intel Xeon).", "melt, quench and vibrations of the glass with PET-MAD, 6 runs (134 atoms): 3,129 to 3,821 s each on 4 vCPUs (AMD EPYC).", "r²SCAN relaxation of the glass in the DFT code, 6 runs (134 atoms): 123 to 584 s each on 16 vCPUs (Intel Xeon).", "levels of the glass in the DFT code, once with HSE06 and twice with dielectric-dependent PBE0, 6 runs (134 atoms): 179 to 458 s each on 16 vCPUs (Intel Xeon).", "melt and quench of the insulator on the channel with PET-MAD, 10 runs (307 atoms): 661 to 3,464 s each on 16 vCPUs (AMD EPYC, Intel Xeon).", "r²SCAN relaxation of the stack in the DFT code, 10 runs (403 atoms): 183 to 529 s each on 16 vCPUs (Intel Xeon)."]}